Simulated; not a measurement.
{"formula": "Ag2CrO4", "space_group": "Pnma", "property": "each d shell's own U and V, and the gap and moments with them", "method": {"name": "linear response for U and V, starting from the crystal as relaxed in r²SCAN", "program": "dft", "settings": {"element": "Cr"}, "run_in": "PBEsol+U+V", "as_run": ["The DFT code calculated U and V by linear response in PBEsol, without spin and with no atom moved, and repeated that until they were self-consistent."], "by_quantity": ["band gap: PBEsol with its own U and V"], "in_general": "U, the repulsion within a d shell, and V, that with the ligands' p shells, come from their occupations' response to shifted levels, self-consistently in PBEsol, on the ground state's structure and magnetic order. A U belongs to its functional and orbitals, here the 2+ ions'. Gaps missed measured ones by 0.7 eV on average. A 3d oxide's valence top can be falsely O p, as in LiCoO₂. The DFT code calculates the states, their responses and each U and V. Our own scripts take means, gaps and orbitals' shares from its outputs, and the middle of any V that it gives only as a range.", "caveats": ["U and V are calculated, but the orbitals on which they act were chosen here partly for giving gaps nearer to some measured ones, perhaps including this crystal's."]}, "notes": ["The DFT code calculated U and V by linear response in PBEsol, without spin and with no atom moved, and repeated that until they were self-consistent."], "structure": {"cell": {"a": 10.028, "b": 6.942, "c": 5.51}, "sites": [["Ag", "4a", 0, 0, 0], ["Ag", "4c", 0.1355, 0.25, 0.5086], ["Cr", "4c", 0.3176, 0.25, 0.0223], ["O", "4c", 0.1534, 0.25, 0.0782], ["O", "4c", 0.3496, 0.25, 0.729], ["O", "8d", 0.1152, 0.5566, 0.6482]], "relaxed_in": "r²SCAN", "starting_structure": "a measured one from the Crystallography Open Database"}, "values": {"mean_U_by_linear_response_in_eV": 7.87, "mean_V_to_the_ligands_by_linear_response_in_eV": 1.75, "band_gap_by_PBEsol+U+V_in_eV": 1.71, "largest_moment_of_an_atom_by_PBEsol+U+V_in_μB": 0, "d_share_of_the_valence-band_top_by_PBEsol+U+V_in_%": 59}, "notes_on_the_results": {"notes": ["U: Cr 7.87 eV. V: Cr–O 1.75 eV at 1.65 to 1.68 Å.", "The d shell is full on Ag1 and Ag2, which get no U, since a full shell barely responds.", "Raising the d levels of one Cr atom drives electrons out of its shell at 0.575 per eV with the potential held, and at 0.117 once the other electrons have responded. U is roughly the difference of those two rates' reciprocals.", "Occupations of the natural d orbitals, out of 1: Cr, 4.14 electrons, 0.43 × 3, 0.40 × 2 of each spin.", "Band gap: U and V give 1.71 eV, the same U alone gives 1.34 eV, and plain PBEsol gives 1.32 eV.", "Within 0.3 eV of the k-mesh's band edges, the valence band is 56% Ag d, 38% O p and 3% Cr d, and the conduction band 45% Cr d, 18% O p, 3% Ag d and 34% other orbitals. Here d is counted on the 2+ ions' orbitals, and the other orbitals are all the rest, such as s bands and the other cations' empty shells."]}, "run_times": {"this_calculation": ["PBEsol+U+V self-consistent Hubbard parameters by DFPT with ground states and bands (28 atoms, 2×2×2 k-mesh, 2-point q-mesh): 6.4 min on 32 vCPUs (Intel Xeon)."]}}